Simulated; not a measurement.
{"formula": "NaGaSbH", "space_group": "P3m1", "property": "relaxed structure and formation energy", "method": {"name": "r²SCAN", "program": "dft", "known_error": "On compounds other than oxides and halides in our tests, it missed measured formation enthalpies by 0.06 eV per atom and volumes by 1.6% on average. Its competing phases and elements may have used any of our builds. Put on one zero, their energies agreed within 0.13 meV per atom in nine of ten, but about one magnetic run in fifty ended in another state."}, "notes": ["A learned potential took the relaxation's first steps, and DFT finished it. No distortion of lower symmetry was looked for, except any that an order of spins or orbitals brings, so the crystal may be unstable against one.", "The values with spin–orbit coupling rest on a further run, with no atom moved. All the others leave it out.", "The hull is built from a list of measured and predicted phases of these elements, in the same method. Most of those were relaxed by a learned potential and then loosely by DFT, which in a few left the potential's cell as it was.", "The formation energy leaves out zero-point energy, which matters with so much hydrogen.", "The formation energy is relative to bcc Na, α-Ga, rhombohedral Sb and H₂ molecules.", "The gap in r²SCAN is typically 20 to 30% too narrow, by our tests.", "With spin–orbit coupling a gap in r²SCAN is usually too narrow, so it needn't be nearer the real one than the gap without."], "structure": {"cell": {"a": 4.246, "c": 5.525}, "sites": [["Na", "1a", 0, 0, 0], ["Ga", "1b", "1/3", "2/3", 0.4029], ["Sb", "1c", "2/3", "1/3", 0.5816], ["H", "1b", "1/3", "2/3", 0.1083]], "relaxed_in": "r²SCAN", "before_relaxation": {"source": "a calculated one, made by putting other elements into a structure from the Materials Project or the Crystallography Open Database and relaxing it with the learned potential PET-OMat", "space_group": "P3m1", "cell": {"a": 4.288, "c": 5.664}, "sites": [["Na", "1a", 0, 0, 0], ["Ga", "1b", "1/3", "2/3", 0.4068], ["Sb", "1c", "2/3", "1/3", 0.5849], ["H", "1b", "1/3", "2/3", 0.1141]]}}, "values": {"formation_energy_eV_per_atom": -0.322, "energy_above_hull_meV_per_atom": 15, "cohesive_energy_eV_per_atom": 2.52, "band_gap_eV": 1.22, "gap_is_direct": false, "least_direct_gap_eV": 1.5, "density_g_per_cm3": 4.15, "volume_Å3_per_atom": 21.56, "magnetic_order": "none", "formation_energy_with_spin_orbit_eV_per_atom": -0.321, "band_gap_with_spin_orbit_eV": 1.01, "least_direct_gap_with_spin_orbit_eV": 1.3, "dimensions_of_bonding": 3, "is_polar": true, "nearest_neighbours_Å": {"Ga–H": 1.63, "Na–H": 2.52, "Ga–Sb": 2.64}, "neighbours": {"Na": "3 H at 2.52 Å, 3 Ga at 3.31 Å and 3 Sb at 3.37 Å [3 more Sb at 4.04 Å]", "Ga": "1 H at 1.63 Å and 3 Sb at 2.64 Å [GaHSb₃ tetrahedron]", "Sb": "3 Ga at 2.64 Å and 3 Na at 3.37 Å [3 more Na at 4.04 Å]", "H": "1 Ga at 1.63 Å and 3 Na at 2.52 Å"}, "lowest_mixture_of_other_formulas": [{"formula": "Na2Ga3Sb3", "space_group": "Pnma", "share_of_atoms": 0.5, "formation_energy_eV_per_atom": -0.368, "structure_is_from": "the Materials Project"}, {"formula": "NaGaH4", "space_group": "Cmcm", "share_of_atoms": 0.225, "formation_energy_eV_per_atom": -0.165, "structure_is_from": "the Materials Project"}, {"formula": "Na7Ga2Sb5", "space_group": "P2_1/m", "share_of_atoms": 0.175, "formation_energy_eV_per_atom": -0.49, "structure_is_by_analogy": true}, {"formula": "H2", "share_of_atoms": 0.1}], "energy_above_that_mixture_meV_per_atom": -14}, "notes_on_the_results": {"notes": ["Through its 3 H, Na shares corners with 6 Na (Na–H–Na 115°). That count leaves out Ga and Sb.", "The crystal lies 15 meV per atom above another structure of this formula, one from Alexandria in space group R-3m. That structure has a formation energy of −0.336 eV per atom and 22.0 Å³ per atom, and is listed with 8 atoms in its primitive cell. On its own mesh of k-points, that structure's gap is 1.4 eV in r²SCAN.", "No moments survive from a start with parallel spins.", "The band gap is indirect, from A to a point near k = (0.4, 0, 0.14). The least direct gap lies at A. Here k is in the reciprocal axes of the conventional cell."]}, "run_times": {"relaxation_and_ground_state": ["The learned potential PET-MAD, first guess at the structure, which DFT may not use (4 atoms): 12 s on 4 vCPUs (AMD EPYC).", "r²SCAN single point, 3 runs (4 atoms): from 4 s (100 k-points) to 7 s (525 k-points) on 4 vCPUs, summing to 16 s.", "r²SCAN relaxation (4 atoms, 135 k-points, 7 steps): 5 s on 4 vCPUs (Intel Xeon 6975P-C).", "r²SCAN single point with band energies, 2 runs (4 atoms, 108 k-points): 3 s (bands at 19 k-points) and 14 s (bands at 106 k-points) on 4 vCPUs (Intel Xeon).", "r²SCAN+SOC single point with band energies, 2 runs (4 atoms, 100 k-points): 4 s (bands at 8 k-points) and 11 s (with a search for the band edges over many further k-points) on 4 vCPUs.", "Together these used 4.3 vCPU-minutes."]}}